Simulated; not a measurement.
{"material": "a (101) superlattice of rutile TiO₂ and HfO₂, with 2 and 2 planes of cations in turn, stress-free", "wanted": "its permittivity, soft modes and gap, as a capacitor's dielectric", "series": ["a (101) superlattice of rutile TiO₂ and another oxide, with 2 and 2 planes of cations in turn, stress-free: that oxide changes", "a (hkl) superlattice of rutile TiO₂ and HfO₂, with 2 and 2 planes of cations in turn, stress-free: the layers' plane changes", "a (101) superlattice of rutile TiO₂ and HfO₂, stress-free: the number of planes of each changes"], "method": "Plane-wave PAW DFT in VASP 6.6.1 (a patched build, r10), at 0 K and without spin, in a neutral periodic cell, Ti₈Hf₈O₃₂. It has a cutoff of 600 eV, mostly the GW potentials, a correction for Pulay stress, and 32 k-points, moved a quarter of a step off Γ. The learned potential PET-MAD searched for distortions from 34 shaken starts, and PBEsol relaxed its lowest 2 minima and went on from the lowest. Each functional relaxed the atoms and the lattice itself, and went on downhill wherever a vibration at Γ was unstable, alone or with a strain, whose stiffness was taken from the learned potential. So only distortions with this cell's period were tried. Force constants are by central differences: along all 141 directions in PBEsol, and along the soft and polar ones (23 in r²SCAN+rVV10 and 53 in the LDA) in the others, with PBEsol's between the rest. Optical permittivities and Born charges are by perturbation theory, which VASP doesn't have for meta-GGAs. So each permittivity that is labelled r²SCAN+rVV10 has that functional's structure and forces, but PBEsol's optical part and Born charges on that structure. For fields of 1 MV/cm, the atoms are relaxed at fixed strain under the field's forces on their zero-field Born charges, with the symmetry that the field leaves. Gaps are on a finer mesh through Γ. A hybrid's is for the r²SCAN+rVV10 structure, as PBEsol's gap there plus the hybrid's change from it on a coarse mesh. The dielectric-dependent hybrid is PBE0 with its share of exact exchange set to 1 over PBEsol's mean optical permittivity there.", "definitions": "Permittivities are relative and at fixed strain, for one domain with classical ions at 0 K, and have no part from moving walls, hopping defects or carriers. a, b and c are the conventional axes of the ideal rutile structure, as this cell deforms them. Where it shears them, values along a, b and c are along the three perpendicular directions that lie nearest to them. A mean is a third of the trace. A numerical range is for every force constant being 0.1 eV/Å² stiffer or softer, and a permittivity is given as over a value where a direction that carries a dipole is too flat to resolve. The permittivity between two fields is the change in electric displacement over the change in field, each applied to the relaxed cell. An axis's soft mode is the lowest transverse vibration that gives at least a tenth of the ions' permittivity along it, or else the one that gives most. Where several give about a tenth, a slight change in the forces can change which that is. A negative frequency is an imaginary one. A polar distortion is one that allows a polarisation which the ions on their ideal sites wouldn't, and may be only a dopant's off-centring. Shifts are from the nearest ideal sites, less the anions' mean shift. Their polarisation has no part from the electrons, and includes that of the atoms that move around a dopant or vacancy, which isn't ferroelectricity. Space groups hold within 0.012 Å, and coordinations are Hoppe's effective ones. A cell's framework is the bonds of the cations on Ti's sites, up to 1.3 times each one's mean length. The cell counts as its phase while it keeps most of the ideal framework's bonds, gains few others, and keeps roughly its shape, so it may be tilted, distorted, or rebuilt around a dopant.", "known_errors": ["Against measurements, where the first method is judged by marks that were set beforehand. In these checks alone, a cell with any polar distortion counts as having a 1/ε of 0, since none of the measured crystals is ferroelectric.", "1/ε of rutile, anatase, SnO₂ and GeO₂ at room temperature, in r²SCAN+rVV10, PBEsol and the LDA: 7 values are off by a mean 27%, 31% and 21%, or with signs −23%, −31% and −19% (mark 20%). That misses.", "1/ε of rutile, titanates and BaZrO₃ under 50 K, in r²SCAN+rVV10, PBEsol and the LDA: 6 values are off by a mean 32%, 49% and 31%, or with signs −27%, −49% and −2.7% (mark 20%). That misses.", "1/ε between undoped oxides or their axes, in r²SCAN+rVV10, PBEsol and the LDA: 20 changes are off by 23%, 24% and 26% of their mean size (mark 50%); the sign is right in 20, 20 and 20 of 20 (mark 80%). That passes. Scored again afterwards, with each polar cell's own permittivity: 20 changes are off by 24%, 26% and 26% of their mean size; the sign is right in 20, 19 and 20 of 20.", "SrTiO₃'s permittivity between ±1 MV/cm at room temperature, from a fit that is probably extrapolated, and which of two directions in rutile a field lowers more, in r²SCAN+rVV10, PBEsol and the LDA: 1 value is off by 39%, 54% and 17%, or with signs 39%, 54% and 17% (mark 30%); the sign is right in 1, 1 and 1 of 1 (mark 100%). That misses.", "Undoped oxides' soft modes at room temperature, in r²SCAN+rVV10, PBEsol and the LDA: 11 values are off by a mean 17%, 27% and 15%, or with signs −14%, −27% and −9% (mark 15%). That misses.", "Undoped oxides' lattice constants at room temperature, in r²SCAN+rVV10, PBEsol and the LDA: 12 values are off by a mean 0.2%, 0.3% and 1.2%, or with signs −0.2%, −0.3% and −1.2% (mark 0.5%). That passes.", "Undoped oxides' optical permittivity, which for the first method is PBEsol's on its structure, in r²SCAN+rVV10, PBEsol and the LDA: 7 values are off by a mean 15%, 16% and 15%, or with signs 15%, 16% and 15% (mark 10%). That misses.", "Undoped oxides' gaps, mostly optical ones, in HSE06, the dielectric-dependent hybrid, r²SCAN+rVV10, PBEsol and the LDA: 18 values are off by a mean 8%, 6%, 29%, 42% and 40%, or with signs −2.6%, 3.0%, −29%, −42% and −40% (mark 10%); 11 changes are off by 38%, 20%, 38%, 48% and 43% of their mean size (mark 50%); the sign is right in 10, 11, 10, 9 and 10 of 11 (mark 80%). That passes.", "No superlattice has a check against measurements.", "Undoped rutile TiO₂ is much too soft here. Its permittivity in r²SCAN+rVV10 is about 270 along a and 440 along c, against a measured 90 and 167 at room temperature, and 115 and 251 at 4 K (Samara and Peercy). So it probably turns polar too readily with strain or dopants. In PBEsol even the stress-free crystal distorts, by its vibration at (½, ½, ¼), which the real one doesn't.", "A ferroelectric cell's permittivity is that of one frozen domain. So a dopant or strain that makes it more polar can lower it here, and yet raise it at room temperature, by bringing the Curie point nearer. No such permittivity has a check against measurements.", "A finer k-mesh moved a soft mode's force constant by up to 0.1 eV/Å² in rutile, anatase and SrTiO₃, which is about 3% of a permittivity of 100, and 30% of one of 1,000. Equivalent axes can differ by as much. Four cases were repeated whole on finer meshes, which moved their gaps by under 1%.", "In the first 63 repeats in Quantum ESPRESSO, with other potentials, PBEsol's 1/ε differed by a median 3%. Soft crystals differed more: KTaO₃'s permittivity was about 330 here and 2,500 there, and BaO's 109 and 75.", "The learned potential slightly favours polar forms. Of the first 135 cells that were searched again from another seed, two ended lower, by 1 and 4 meV per formula unit. "], "static_permittivity_normal_to_the_layers": {"r²SCAN+rVV10": 48.5, "LDA": 52.6}, "static_permittivity_along_a_b_c": {"r²SCAN+rVV10": [44.3, 62.4, 49.7], "LDA": [86.6, 157, 85.9]}, "mean_static_permittivity": {"r²SCAN+rVV10": 52.1, "LDA": 110}, "principal_static_permittivities": {"r²SCAN+rVV10": [44.3, 49.7, 62.4], "LDA": [49.7, 123, 157]}, "optical_permittivity_along_a_b_c": {"PBEsol on the r²SCAN+rVV10 structure": [5.53, 5.6, 6.44], "LDA": [5.76, 5.9, 6.61]}, "normal to the layers": {"static_permittivity's_numerical_range": {"r²SCAN+rVV10": [47.8, 49.1], "LDA": [51.7, 53.5]}, "permittivity_between_fields_of_±1_MV_per_cm": {"r²SCAN+rVV10": 48.2, "LDA": 52.6}, "polarisation_gained_in_each_field_uC_per_cm2": {"r²SCAN+rVV10": [4.18, 4.18], "LDA": [4.57, 4.57]}, "energy_stored_in_each_field_J_per_cm3": {"r²SCAN+rVV10": [2.09, 2.09], "LDA": [2.28, 2.28]}}, "soft_mode_along_a_b_c_per_cm": {"r²SCAN+rVV10": [154, 107, 240], "LDA": [75, 64, 75]}, "its_share_of_the_ions'_permittivity": {"r²SCAN+rVV10": [0.35, 0.3, 0.64], "LDA": [0.27, 0.61, 0.36]}, "the_cell's_lowest_and_highest_optical_vibration_per_cm": {"PBEsol": [70, 811]}, "gap_eV": {"r²SCAN+rVV10": 2.68, "PBEsol": 2.46, "LDA": 2.17, "HSE06": 3.89, "dielectric-dependent hybrid": 3.88}, "dielectric-dependent_hybrid's_share_of_exact_exchange": 0.171, "no_value": {"PBEsol": "A run crashed, or ran out of time or memory, twice: perturbation theory in VASP."}, "space_group": {"r²SCAN+rVV10": "P2_1/c", "PBEsol": "P2_1/c", "LDA": "P2_1/c"}, "a_b_c_A": {"r²SCAN+rVV10": [4.714, 4.73, 3.087], "PBEsol": [4.736, 4.745, 3.079], "LDA": [4.665, 4.684, 3.06]}, "angles_deg": {"r²SCAN+rVV10": [90.0, 90.2, 90.0], "PBEsol": [90.0, 90.2, 90.0], "LDA": [90.0, 90.2, 90.0]}, "volume_per_formula_unit_A3": {"r²SCAN+rVV10": 34.42, "PBEsol": 34.59, "LDA": 33.42}, "mean_polar_shift_of_Ti_along_a_b_c_A": {"r²SCAN+rVV10": [0.0, 0.0, 0.0], "PBEsol": [0.0, 0.0, 0.0], "LDA": [0.0, 0.0, 0.0]}, "what_explains_them_in_r²SCAN+rVV10": {"by_element": {"Ti": {"mean_bond_A": 1.955, "shortest_bond_A": 1.899, "coordination": 5.6, "largest_shift_A": 0.16, "mean_PBEsol_born_charge_along_a_b_c_e": [5.41, 5.58, 6.29]}, "Hf": {"mean_bond_A": 2.07, "shortest_bond_A": 2.059, "coordination": 6.0, "largest_shift_A": 0.08, "mean_PBEsol_born_charge_along_a_b_c_e": [5.57, 5.58, 7.12]}, "O": {"largest_shift_A": 0.16, "mean_PBEsol_born_charge_along_a_b_c_e": [-2.75, -2.79, -3.35]}}, "framework's_bonds": {"ideal": 96, "lost": 0, "new": 0}, "valence_edge": {"over_the_mean_potential_at_the_oxygen_cores_eV": 122.47, "elements'_shares": {"O": 0.98}}, "conduction_edge": {"over_the_mean_potential_at_the_oxygen_cores_eV": 125.15, "elements'_shares": {"Ti": 0.93, "O": 0.06}}}, "changes": {"from": "rutile TiO₂, stress-free", "1000 over the mean static permittivity": {"r²SCAN+rVV10": 16.1, "LDA": 5.0, "methods_agree_on_the_sign": "yes"}, "the gap, in eV": {"r²SCAN+rVV10": 0.47, "PBEsol": 0.59, "LDA": 0.33, "HSE06": 0.49, "dielectric-dependent hybrid": 0.88, "methods_agree_on_the_sign": "yes"}}, "r²SCAN+rVV10_structure": {"cell_A": [[0.0, 4.73, 0.0], [9.42, 0.0, 6.162], [9.436, 0.0, -6.187]], "fractional_positions": {"Ti": "0.5111 0.0056 0.2355; 0.9889 0.0056 0.9855; 0.4889 0.2444 0.0145; 0.5111 0.0056 0.7355; 0.9889 0.0056 0.4855; 0.4889 0.2444 0.5145; 0.0111 0.2444 0.2645; 0.0111 0.2444 0.7645", "Hf": "0.4991 0.4923 0.2536; 0.0009 0.4923 0.0036; 0.5009 0.7577 0.9964; 0.4991 0.4923 0.7536; 0.0009 0.4923 0.5036; 0.5009 0.7577 0.4964; 0.9991 0.7577 0.2464; 0.9991 0.7577 0.7464", "O": "0.1920 0.0774 0.3272; 0.3080 0.0774 0.0772; 0.6920 0.1726 0.1728; 0.2052 0.3141 0.0873; 0.1920 0.0774 0.8272; 0.3080 0.0774 0.5772; 0.6920 0.1726 0.6728; 0.8080 0.1726 0.4228; 0.2052 0.3141 0.5873; 0.2948 0.3141 0.3373; 0.6821 0.4118 0.4354; 0.8179 0.4118 0.1854; 0.1898 0.5752 0.3242; 0.3102 0.5752 0.0742; 0.6898 0.6748 0.1758; 0.1821 0.8382 0.0646; 0.8080 0.1726 0.9228; 0.2948 0.3141 0.8373; 0.6821 0.4118 0.9354; 0.8179 0.4118 0.6854; 0.1898 0.5752 0.8242; 0.3102 0.5752 0.5742; 0.6898 0.6748 0.6758; 0.8102 0.6748 0.4258; 0.1821 0.8382 0.5646; 0.3179 0.8382 0.3146; 0.7052 0.9359 0.4127; 0.7948 0.9359 0.1627; 0.8102 0.6748 0.9258; 0.3179 0.8382 0.8146; 0.7052 0.9359 0.9127; 0.7948 0.9359 0.6627"}}, "run_times": ["a search with the learned potential PET-MAD (48 atoms): 176 s on 16 vCPUs (Intel Xeon).", "PBEsol relaxation in VASP, 3 runs (48 atoms): 2,407 to 3,163 s each on 32 vCPUs (AMD EPYC).", "PBEsol forces on displaced atoms in VASP, 21 runs (48 atoms): 981 to 2,381 s each on 32 vCPUs (AMD EPYC, Intel Xeon).", "r²SCAN+rVV10 relaxation in VASP, 2 runs (48 atoms): 5,657 to 6,398 s each on 32 vCPUs (AMD EPYC, Intel Xeon).", "perturbation theory in VASP, with no result as it passed its time limit, 2 runs: 32,404 to 48,604 s each on 32 vCPUs (AMD EPYC).", "r²SCAN+rVV10 forces on displaced atoms in VASP, 10 runs (48 atoms): 2,071 to 6,390 s each on 32 vCPUs (AMD EPYC, Intel Xeon).", "PBEsol permittivity and Born charges by perturbation theory in VASP (48 atoms): 21,210 s on 32 vCPUs (AMD EPYC).", "r²SCAN+rVV10 relaxation under constant forces in VASP (48 atoms): 6,825 s on 32 vCPUs (AMD EPYC).", "r²SCAN+rVV10 levels on a fine mesh in VASP (48 atoms): 532 s on 32 vCPUs (Intel Xeon).", "PBEsol levels on a fine mesh in VASP, 2 runs (48 atoms): 284 to 675 s each on 32 vCPUs (Intel Xeon).", "LDA relaxation in VASP, 5 runs (48 atoms): 1,798 to 3,550 s each on 32 vCPUs (AMD EPYC, Intel Xeon).", "LDA forces on displaced atoms in VASP, 20 runs (48 atoms): 876 to 2,497 s each on 32 vCPUs (AMD EPYC, Intel Xeon).", "LDA permittivity and Born charges by perturbation theory in VASP (48 atoms): 16,059 s on 32 vCPUs (AMD EPYC).", "LDA relaxation under constant forces in VASP (48 atoms): 2,810 s on 32 vCPUs (AMD EPYC).", "LDA levels on a fine mesh in VASP (48 atoms): 412 s on 32 vCPUs (AMD EPYC).", "HSE06 single point in VASP (48 atoms): 2,374 s on 32 vCPUs (AMD EPYC).", "dielectric-dependent hybrid single point in VASP (48 atoms): 3,487 s on 32 vCPUs (AMD EPYC)."]}